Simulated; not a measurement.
{"formula": "TlInPo2", "space_group": "I4/mcm", "property": "relaxed structure and formation energy", "method": {"name": "r²SCAN+rVV10", "program": "our DFT code", "known_error": "On compounds with a large volume per atom in our tests, it missed measured formation enthalpies by 0.06 eV per atom and volumes by 1.7% on average."}, "notes": ["A learned potential took the relaxation's first steps, and DFT finished it. No distortion of lower symmetry was looked for, except any that an order of spins or orbitals brings, so the crystal may be unstable against one.", "The values with spin–orbit coupling rest on a further run, with no atom moved. All the others leave it out. In our tests on six compounds, our DFT code and VASP differed by 0.01 eV per atom on average in the coupling's effect on the formation energy.", "The hull is built from a list of measured and predicted phases of these elements, in the same method. Most of those were relaxed by a learned potential and then loosely by DFT, which in a few left the potential's cell as it was.", "Without spin–orbit coupling, which lowers free atoms of Tl, Pb, Bi and Po, the cohesive energy is too high.", "The density takes Po's mass number as 209.", "Rough estimates, from structures that learned potentials relaxed, put some other structures of this formula higher, and DFT didn't calculate them.", "Nearly all the compounds of Po from which the hull is built are copies of like elements' compounds, so a missing competing phase is likelier than usual.", "Polonium has no stable isotope, so this crystal is radioactive.", "Its two gaps alone don't show whether spin–orbit coupling has inverted the bands.", "Without spin–orbit coupling, the gap in r²SCAN+rVV10 of a compound of Pb, Bi or Po can be far wider than the real one, as it is in PbTe and Bi₂Te₃.", "With spin–orbit coupling a gap in r²SCAN+rVV10 is usually too narrow, unless the bands are inverted, so it needn't be nearer the real one than the gap without."], "caution": "Some of these results are doubtful; see the notes after them.", "values": {"formation_energy_eV_per_atom": -0.334, "energy_above_hull_meV_per_atom": 0, "cohesive_energy_eV_per_atom": 2.81, "band_gap_eV": 0.31, "gap_is_direct": false, "least_direct_gap_eV": 0.53, "density_g_per_cm3": 8.87, "volume_Å3_per_atom": 34.5, "magnetic_order": "none", "formation_energy_with_spin_orbit_eV_per_atom": -0.246, "band_gap_with_spin_orbit_eV": 0.14, "least_direct_gap_with_spin_orbit_eV": 0.25, "dimensions_of_bonding": 3, "is_polar": false, "nearest_neighbours_Å": {"In–Po": 2.92, "Tl–Po": 3.66}, "neighbours": {"Tl": "8 Po at 3.66 Å and 2 Tl at 3.67 Å", "In": "4 Po at 2.92 Å [tetrahedron, angles 102 to 113°]", "Po": "2 In at 2.92 Å (78° apart) and 4 Tl at 3.66 Å"}, "shortest_distances_of_other_pairs_Å": {"In–In": 3.67, "Po–Po": 3.99}, "lowest_mixture_of_other_formulas": [{"formula": "In7Po10", "space_group": "R32", "share_of_atoms": 0.504, "formation_energy_eV_per_atom": -0.267, "structure_is_by_analogy": true}, {"formula": "Tl9InPo6", "space_group": "I4/m", "share_of_atoms": 0.444, "formation_energy_eV_per_atom": -0.275, "structure_is_by_analogy": true}, {"formula": "In2Po5", "space_group": "C2/m", "share_of_atoms": 0.052, "formation_energy_eV_per_atom": -0.21, "structure_is_by_analogy": true}], "energy_above_that_mixture_meV_per_atom": -67}, "structure": {"cell": {"a": 8.677, "c": 7.33}, "sites": [["Tl", "4a", 0, 0, 0.25], ["In", "4b", 0, 0.5, 0.25], ["Po", "8h", 0.1855, 0.6855, 0]], "relaxed_in": "r²SCAN+rVV10", "before_relaxation": {"source": "a guess, made by putting other elements into another crystal's structure, with its cell estimated from like compounds, by learned potentials and a fit to DFT's volumes", "space_group": "I4/mcm", "cell": {"a": 8.848, "c": 7.469}, "sites": [["Tl", "4a", 0, 0, 0.25], ["In", "4b", 0, 0.5, 0.25], ["Po", "8h", 0.1811, 0.6811, 0]]}}, "notes_on_the_results": {"notes": ["With a gap as narrow as this crystal's, r²SCAN+rVV10 can put the wrong valley lowest, as it does in Ge.", "The formation energy is relative to hcp Tl, fcc In and simple cubic Po.", "The relaxed crystal is itself among the listed phases, one built by analogy with a form of TlInTe₂.", "No moments survive from a start with parallel spins.", "The band gap is indirect, from the zone-boundary point k = (1, 0, 0) to a point near k = (0.5, 0.5, 0.27). The least direct gap lies at a point near k = (1, 0, 0.11). Here k is in the reciprocal axes of the conventional cell."]}, "run_times": {"relaxation_and_ground_state": ["The learned potential PET-MAD, first guess at the structure, which DFT may not use (8 atoms): 12 s on 4 vCPUs (AMD EPYC).", "Our DFT code, r²SCAN+rVV10 single point, 2 runs (8 atoms): 23 s (45 k-points) and 60 s (32 k-points, spin-polarised) on 4 vCPUs (Intel Xeon).", "Our DFT code, r²SCAN+rVV10 relaxation (8 atoms, 4×4×4 k-mesh, 12 steps): 3.8 min on 4 vCPUs (Intel Xeon).", "Our DFT code, r²SCAN+rVV10 relaxation (8 atoms, 144 k-points, 6 steps): 1.9 min on 16 vCPUs (AMD EPYC).", "Our DFT code, r²SCAN+rVV10 single point with band energies (8 atoms, 5×5×5 k-mesh, bands at 60 k-points): 13 s on 16 vCPUs (AMD EPYC).", "Our DFT code, r²SCAN+rVV10 single point with band energies, 2 runs (8 atoms, 5×5×5 k-mesh): 40 s (bands at 16 k-points) and 40 s (bands at 29 k-points) on 4 vCPUs (Intel Xeon).", "Our DFT code, r²SCAN+rVV10+SOC single point with band energies, 2 runs (8 atoms, 45 k-points): 22 s (bands at 12 k-points) and 4.6 min (with a search for the band edges over many further k-points) on 16 vCPUs (AMD EPYC).", "Together these used 2.3 vCPU-hours."]}}